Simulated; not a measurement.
{"formula": "Sr5P3", "space_group": "P6_3/mcm", "property": "relaxed structure and formation energy", "method": {"name": "r²SCAN+rVV10", "program": "dft", "known_error": "On compounds with a large volume per atom in our tests, it missed measured formation enthalpies by 0.06 eV per atom and volumes by 1.7% on average. Its competing phases and elements may have used any of our builds. Put on one zero, their energies agreed within 0.13 meV per atom in nine of ten, but about one magnetic run in fifty ended in another state."}, "notes": ["A learned potential took the relaxation's first steps, and DFT finished it. No distortion of lower symmetry was looked for, except any that an order of spins or orbitals brings, so the crystal may be unstable against one.", "A label such as Sr1 counts that element's sites, in the structure's order.", "The formation energy is relative to fcc Sr (ferromagnetic in r²SCAN+rVV10, unlike the real metal; the moments lower that metal by about 8 meV per Sr atom) and black P (measured enthalpies usually start from red P or else from white P, which lies higher).", "Its gap is called direct or indirect in the zone of the magnetic cell, which is twice as large as the crystal's primitive cell and folds its bands.", "r²SCAN+rVV10 can choose the wrong magnetic order, or give one to a crystal that really has none."], "caution": "Some of these results are doubtful; see the notes after them.", "structure": {"cell": {"a": 8.774, "c": 7.097}, "sites": [["Sr", "4d", "1/3", "2/3", 0], ["Sr", "6g", 0.2562, 0, 0.25], ["P", "6g", 0.609, 0, 0.25]], "relaxed_in": "r²SCAN+rVV10", "before_relaxation": {"source": "a calculated one, made by putting other elements into a structure from the Materials Project or the Crystallography Open Database and relaxing it with the learned potential PET-OMat", "space_group": "P6_3/mcm", "cell": {"a": 8.813, "c": 7.263}, "sites": [["Sr", "4d", "1/3", "2/3", 0], ["Sr", "6g", 0.2576, 0, 0.25], ["P", "6g", 0.6083, 0, 0.25]]}}, "values": {"formation_energy_eV_per_atom": -1.22, "energy_above_hull_meV_per_atom": 0, "cohesive_energy_eV_per_atom": 3.76, "band_gap_eV": 0.6, "gap_is_direct": false, "least_direct_gap_eV": 0.85, "density_g_per_cm3": 3.73, "volume_Å3_per_atom": 29.57, "magnetic_order": "antiferromagnetic", "kind_of_order_is_decided_in_this_method": false, "net_moment_μB_per_formula_unit": 0.0, "dimensions_of_bonding": 3, "is_polar": false, "nearest_neighbours_Å": {"Sr–P": 3.02}, "neighbours": {"Sr1": "6 P at 3.24 Å [SrP₆ octahedron, angles 77 to 99°]", "Sr2": "5 P (2 at 3.02, 1 at 3.10 and 2 at 3.74 Å)", "P": "9 Sr (7 at 3.02 to 3.24 and 2 at 3.74 Å)"}, "shortest_distances_of_other_pairs_Å": {"Sr–Sr": 3.55}, "lowest_mixture_of_other_formulas": [{"formula": "Sr3P2", "space_group": "I-42d", "share_of_atoms": 0.938, "formation_energy_eV_per_atom": -1.271, "structure_is_from": "the Materials Project"}, {"formula": "Sr", "share_of_atoms": 0.062}], "energy_above_that_mixture_meV_per_atom": -28}, "notes_on_the_results": {"notes": ["The hull is built from a list of measured and predicted phases of these elements, in the same method. Most of those were relaxed by a learned potential and then loosely by DFT, which in a few left the potential's cell as it was. Unlike the crystal, the competing phases and elements weren't searched for opposed orders of spins that no one atom holds, which could lower some of them.", "Another order may be lowest once the structure distorts, so the kind of order isn't decided.", "Through its 6 P, Sr1 shares faces with 8 Sr, edges with 3 Sr, and corners with 18 Sr (Sr–P–Sr 128 to 146°). Through its 5 P, Sr2 shares faces with 4 Sr, edges with 6 Sr, and corners with 16 Sr (Sr–P–Sr 80 to 143°).", "Learned potentials relaxed some other structures of this formula and put them higher, and DFT didn't calculate them, so one may still be lower. The nearest is in space group Pnma, and is estimated to lie about 25 meV per atom higher.", "The relaxed crystal is itself among the listed phases, one built by analogy with a form of Sr₅As₃.", "Each spin is spread over several atoms or lies between them. The spin density's absolute value adds up to 0.88 μB per formula unit, and the moments within atomic spheres, without their signs, to 0.10. The state that counts as parallel spins has a net moment of 0.98 μB per formula unit.", "In a separate calculation, with parallel spins, its atoms moved to a distorted structure that may lie as low as this state or lower, so the crystal may distort."]}, "run_times": {"relaxation_and_ground_state": ["The learned potential PET-MAD, first guess at the structure, which DFT may not use (16 atoms): 17 s on 4 vCPUs (AMD EPYC).", "r²SCAN+rVV10 single point, 13 runs: from 14 s (16 atoms, 80 k-points, light settings) to 18 min (32 atoms, 32 k-points, spin-polarised, light settings) on 4 vCPUs, summing to 51 min.", "r²SCAN+rVV10 single point, 15 runs: from 7 s (16 atoms, 80 k-points, spin-polarised, light settings) to 3.5 min (32 atoms, 144 k-points, spin-polarised) on 16 vCPUs, summing to 12 min.", "r²SCAN+rVV10 relaxation, 2 runs (16 atoms, 150 k-points, 4 steps): 13 s and 20 s (spin-polarised) on 16 vCPUs (AMD EPYC).", "r²SCAN+rVV10 single point with band energies, 3 runs (32 atoms, 144 k-points, spin-polarised): from 1.8 min (bands at 13 k-points) to 7.9 min (bands at 54 k-points) on 16 vCPUs (Intel Xeon), summing to 12 min.", "Together these used 10 vCPU-hours."]}}